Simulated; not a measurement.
{"title": "Bi (second layer) + Si (top layer) → Bi (top layer) + Si (second layer), on Si(001)-2×1", "sort": "direct exchange between the top two layers", "process": "epitaxy on Si from the vapour, or its doping, pretreatment or contamination", "equation": "Bi (second layer) + Si (top layer) → Bi (top layer) + Si (second layer)", "surface": "Si(001)-2×1: rows of dimers, eight to a cell. It is clean.", "series": [{"series": "direct exchange between the top two layers, as the dopant changes (crystal: Si; face: (001)-2×1; cover: none)", "what_changes": "the dopant", "here": "Bi"}, {"series": "direct exchange between the top two layers, as the crystal changes (dopant: Bi; face: (001)-2×1; cover: none)", "what_changes": "the crystal", "here": "Si"}, {"series": "direct exchange between the top two layers, as the strain changes (dopant: Bi; crystal: Si; face: (001)-2×1; cover: none)", "what_changes": "the strain", "here": "none"}, {"series": "direct exchange between the top two layers, as the top layers change (dopant: Bi; crystal: Si; face: (001)-2×1; cover: none)", "what_changes": "the top layers", "here": "the crystal's own"}], "method": {"slab": "The slab has 7 atomic layers, and was built at the bulk's r²SCAN+rVV10 lattice constants. Its lowest two layers are held, as is the underside's ending of H. The top's reconstruction and cover were chosen, and weren't tested against others. For this record DFT relaxed all but the 64 held atoms of the slab's 144 (BiSi₁₁₁H₃₂), in a periodic cell of 15.37 by 15.37 Å at 90° (2.36 nm²) that is 22.5 Å high.", "dft": "Plane-wave PAW DFT in our DFT code, with a cutoff of 510 eV (around which the plane waves fade out), the single k-point (0.25, 0.25), Gaussian smearing of 0.02 eV and a dipole correction. Structures were converged on r²SCAN+rVV10's own forces, to 0.03 eV/Å unless a doubt says otherwise, by our optimiser, in which a learned potential only chooses the next point. Each energy is then a single point with a search for lower electronic states, magnetic ones included. The values in HSE06-D3(BJ), rev-vdW-DF2 and RPBE are such single points on r²SCAN+rVV10's structures, and not those methods' own minima or saddles. RPBE has no dispersion term, so can put a state that dispersion binds, as it does a large adsorbed molecule, far too high.", "search": "Paths were searched with the potential PET-MAD (PET-MAD-S 1.6, learned from r²SCAN without spin), with D3(BJ) added. It relaxed 48 chains of images to 2 given ends, and found 47 paths, repeats included. 3 of the lowest paths were then tried in DFT. The record gives one that runs downhill from the gas if there is one, and otherwise the lowest, preferring those without side reactions. Each saddle has a negative curvature in DFT, and was followed down on both sides. A lower path, or another reaction altogether, may exist.", "zero_point_terms": "They are harmonic, from the vibrations of 7 atoms at and around the reacting bonds, with all the others held. Each is for r²SCAN+rVV10's own states, and needn't suit a method whose value is between others.", "warnings": "The optimiser's points go through the program's interface for dynamics, which can warn of a trajectory's energy whenever the search jumps to an unrelated structure. A real change of electronic state at a given structure shows against its single point, and is then listed as a doubt."}, "known_errors": ["This sort of step hasn't been checked against measurements. Where 17 of our saddles' energies from the gas were set against experiments, mostly for small molecules on silicon and metals, r²SCAN+rVV10 was off by 0.38 eV on average (70% of their mean size), and too low in 16. On the same structures the error was 0.30 eV (55%) in rev-vdW-DF2, 0.28 eV (51%) in RPBE.", "In 94 random steps of this kind, a second search with two to four times the tries found a path more than 0.1 eV lower, or one with no barrier, in 6, where barriers averaged 1.0 eV. Six slower ones hadn't ended, and neither search can find a mechanism that wasn't among its routes.", "On our structures, mostly of non-metals, VASP's single points repeated 133 of r²SCAN+rVV10's barriers to 0.008 eV on average (1% of their mean size), and 159 reaction energies to 0.012 eV (1%). A finer k-mesh moved such values by under 0.01 eV on average (under 1%), and by 0.17 eV at most.", "Energies are electronic ones, extrapolated to no smearing, with no zero-point, thermal or entropy terms and no spin–orbit coupling. They hold for this slab and coverage, and the slab's size wasn't varied for this case."], "reacting_bonds": {"site_and_mechanism": "the two bonded atoms swap places directly, with no adatom or vacancy to help"}, "outcome": "Two saddles were found on the path.", "values": [{"quantity": "barrier", "definition": "The energy of saddle 2 less that of intermediate 1. It's the path's largest rise from a minimum to a later saddle.", "eV": {"r²SCAN+rVV10": 0.71, "HSE06-D3(BJ)": 0.84, "rev-vdW-DF2": 0.57, "RPBE": 0.52}, "agreement": "The slab's 3 methods with dispersion span 0.27 eV, or 38% of r²SCAN+rVV10's value.", "zero_point_term_to_add_eV": {"r²SCAN+rVV10": -0.03}}, {"quantity": "reverse barrier", "definition": "The energy of saddle 1 less that of the path's end. It's the largest such rise on the way back from the path's end. In HSE06-D3(BJ), rev-vdW-DF2 and RPBE, another of the path's saddles or minima gives a larger value, which is the one given.", "eV": {"r²SCAN+rVV10": 2.02, "HSE06-D3(BJ)": 2.11, "rev-vdW-DF2": 1.75, "RPBE": 1.8}, "agreement": "The slab's 3 methods with dispersion span 0.36 eV, or 18% of r²SCAN+rVV10's value.", "zero_point_term_to_add_eV": {"r²SCAN+rVV10": -0.04}}, {"quantity": "reaction energy", "definition": "The energy of the path's end less that of the surface before the step. It's negative where the step releases energy. The product is the minimum in which this path ends, and may not be the lowest.", "eV": {"r²SCAN+rVV10": -1.61, "HSE06-D3(BJ)": -1.55, "rev-vdW-DF2": -1.43, "RPBE": -1.49}, "agreement": "The slab's 3 methods with dispersion agree on the sign, and span 0.18 eV, or 11% of r²SCAN+rVV10's value. RPBE, without dispersion, has the same sign as r²SCAN+rVV10.", "zero_point_term_to_add_eV": {"r²SCAN+rVV10": 0.02}}], "rate_constants": {"about": "log₁₀ of rates in s⁻¹ over one saddle at one site, by harmonic transition-state theory. Each takes its method's energies, and r²SCAN+rVV10's quantum vibrations of the atoms that the zero-point terms cover, with those under 50 cm⁻¹ raised to that. The spread is that of the methods with dispersion. It isn't the whole error, since tunnelling, other paths, anharmonic motion and the other atoms' entropy are left out. None is given where a barrier is too low for the theory, or from a molecule that the method binds by under 3kT. They haven't been checked against measurements, and aren't rates of growth or etching.", "tables": [{"of": "From intermediate 1 over saddle 2.", "rates": [{"celsius": 400, "log10_per_second": {"r²SCAN+rVV10": 8.0, "HSE06-D3(BJ)": 7.0, "rev-vdW-DF2": 9.0, "RPBE": 9.4}, "spread_in_decades": 2.0}, {"celsius": 600, "log10_per_second": {"r²SCAN+rVV10": 9.2, "HSE06-D3(BJ)": 8.5, "rev-vdW-DF2": 10.0, "RPBE": 10.3}, "spread_in_decades": 1.5}, {"celsius": 800, "log10_per_second": {"r²SCAN+rVV10": 9.9, "HSE06-D3(BJ)": 9.4, "rev-vdW-DF2": 10.6, "RPBE": 10.9}, "spread_in_decades": 1.2}, {"celsius": 1000, "log10_per_second": {"r²SCAN+rVV10": 10.5, "HSE06-D3(BJ)": 10.0, "rev-vdW-DF2": 11.0, "RPBE": 11.2}, "spread_in_decades": 1.0}]}, {"of": "Backwards from the path's end over saddle 1. In HSE06-D3(BJ) and RPBE another saddle or minimum gives a larger rise, so there the step is probably slower.", "rates": [{"celsius": 400, "log10_per_second": {"r²SCAN+rVV10": -1.9, "HSE06-D3(BJ)": -2.3, "rev-vdW-DF2": 0.2, "RPBE": 0.1}, "spread_in_decades": 2.5}, {"celsius": 600, "log10_per_second": {"r²SCAN+rVV10": 1.5, "HSE06-D3(BJ)": 1.3, "rev-vdW-DF2": 3.2, "RPBE": 3.1}, "spread_in_decades": 1.9}, {"celsius": 800, "log10_per_second": {"r²SCAN+rVV10": 3.7, "HSE06-D3(BJ)": 3.5, "rev-vdW-DF2": 5.1, "RPBE": 5.0}, "spread_in_decades": 1.6}, {"celsius": 1000, "log10_per_second": {"r²SCAN+rVV10": 5.2, "HSE06-D3(BJ)": 5.0, "rev-vdW-DF2": 6.3, "RPBE": 6.2}, "spread_in_decades": 1.3}]}]}, "notes": ["Where two minima follow each other on the path, the saddle between them wasn't located. They can differ in conformation or in bonding.", "HSE06-D3(BJ)'s values are less sure, since the program warned of the surface before the step, saddle 1, intermediate 1, saddle 2 and the path's end (dispersion reference change, gap may close)."], "states": {"about": "All of these are r²SCAN+rVV10's, unless a key names another method. An atom's number is its place in the cell, and a bonded neighbour is any atom within about 1.3 times the sum of the covalent radii, which at a saddle can be a mere contact. Energies count from the surface before the step, with any arriving gas far away. An imaginary wavenumber is from DFT's curvature along a direction that the optimiser's model gave, so its size is a lower limit. Bader's charges are left out where their basins were doubtful, and on a slab with covalent bonds between like atoms, where their signs can mislead. Löwdin's are on another scale, and are too positive by the electrons that their orbitals miss, as their mean shows. Atoms' moments are Hirshfeld's. A slab's gap and edges are those of the whole thin slab at its k-points, surface states and underside included, so they aren't the material's own. Those points omit Γ, so they can overstate even the slab's gap, and serve only to compare states. The dipole is the whole cell's, and is positive where its positive end is on top.", "in_order": [{"state": "the surface before the step", "is": "a minimum", "energy_eV": 0.0, "bonded_neighbours_Å": {"Si7": "Si19 2.30, Si8 2.31, Bi23 2.63", "Bi23": "Si7 2.63, Si38 2.68, Si39 2.69, Si11 2.74"}, "loewdin_charges_e": {"Si7": 0.19, "Bi23": 0.28, "mean of all atoms": 0.04}, "moments_muB": {"cell": 1.0, "Si12": 0.28}, "gap_eV": {"r²SCAN+rVV10": 0.2, "HSE06-D3(BJ)": 0.35}, "band_edges_from_the_vacuum_eV": {"r²SCAN+rVV10": {"highest_filled": -4.92, "lowest_empty": -4.72}, "HSE06-D3(BJ)": {"highest_filled": -4.88, "lowest_empty": -4.53}}, "dipole_e_Å": -0.35}, {"state": "the path's start", "is": "a minimum", "energy_eV": 0.0}, {"state": "saddle 1", "is": "a saddle", "energy_eV": 0.41, "imaginary_wavenumber_per_cm": 184, "bonded_neighbours_Å": {"Si7": "Si8 2.35, Si19 2.36, Si39 2.67, Bi23 2.61", "Bi23": "Si7 2.61, Si11 2.71, Si38 2.74, Si39 3.18"}, "loewdin_charges_e": {"Si7": 0.15, "Bi23": 0.32, "mean of all atoms": 0.04}, "moments_muB": {"cell": 1.0, "Si12": 0.15}, "gap_eV": {"r²SCAN+rVV10": 0.1, "HSE06-D3(BJ)": 0.33}, "dipole_e_Å": -0.35, "other_bonds_since_the_reactants": "Si7–Si39 formed"}, {"state": "intermediate 1", "is": "a minimum", "energy_eV": -0.32, "bonded_neighbours_Å": {"Si7": "Si8 2.38, Si19 2.38, Si39 2.44, Bi23 2.66", "Bi23": "Si7 2.66, Si11 2.66, Si38 2.78"}, "loewdin_charges_e": {"Si7": 0.05, "Bi23": 0.22, "mean of all atoms": 0.04}, "moments_muB": {"cell": 1.0, "Si8": 0.51, "Si11": 0.21, "Si12": -0.19}, "gap_eV": {"r²SCAN+rVV10": 0.48, "HSE06-D3(BJ)": 0.8}, "dipole_e_Å": -0.16, "other_bonds_since_the_reactants": "Si7–Si39 formed, and Bi23–Si39 parted"}, {"state": "saddle 2", "is": "a saddle", "energy_eV": 0.4, "imaginary_wavenumber_per_cm": 90, "bonded_neighbours_Å": {"Si7": "Si39 2.41, Si19 2.45, Si38 2.61, Si8 2.79, Bi23 2.66", "Bi23": "Si11 2.57, Si7 2.66, Si38 3.23"}, "loewdin_charges_e": {"Si7": 0.04, "Bi23": 0.21, "mean of all atoms": 0.04}, "moments_muB": {"cell": 1.0, "Bi23": 0.34, "Si12": 0.21, "Si8": 0.19, "Si11": -0.11}, "gap_eV": {"r²SCAN+rVV10": 0.43, "HSE06-D3(BJ)": 0.65}, "dipole_e_Å": -0.16, "other_bonds_since_the_reactants": "Si7–Si38 and Si7–Si39 formed, and Bi23–Si38 and Bi23–Si39 parted"}, {"state": "intermediate 2", "is": "a minimum", "energy_eV": 0.18, "other_bonds_since_the_reactants": "Si7–Si38, Si7–Si39, Si8–Bi23 and Si8–Si39 formed, and Si7–Si8, Bi23–Si38 and Bi23–Si39 parted"}, {"state": "the path's end", "is": "a minimum", "energy_eV": -1.61, "bonded_neighbours_Å": {"Si7": "Si39 2.34, Si11 2.37, Si38 2.38, Bi23 2.70", "Bi23": "Si7 2.70, Si19 2.70, Si8 2.73"}, "loewdin_charges_e": {"Si7": 0.04, "Bi23": 0.19, "mean of all atoms": 0.04}, "moments_muB": {"cell": 1.0, "Si8": 0.57}, "gap_eV": {"r²SCAN+rVV10": 0.61, "HSE06-D3(BJ)": 0.97}, "dipole_e_Å": -0.22, "other_bonds_since_the_reactants": "Si7–Si11, Si7–Si38, Si7–Si39, Si8–Bi23 and Si19–Bi23 formed, and Si7–Si8, Si7–Si19, Si11–Bi23, Bi23–Si38 and Bi23–Si39 parted"}]}, "structures": {"about": "Positions in Å of the reacting groups and the atoms that hold them, with the vacuum along +z. The slab is periodic in its plane, so two bonded atoms may be printed a cell apart. The minima and saddles are r²SCAN+rVV10's.", "the path's start": "Si7 8.86 3.60 14.61; Si8 11.05 3.82 15.29; Si11 8.50 8.01 15.57; Si19 7.80 1.72 13.81; Bi23 7.67 5.88 14.06; Si38 5.55 5.75 12.42; Si39 9.69 5.77 12.28", "saddle 1": "Si7 8.88 3.96 14.39; Si8 11.02 3.82 15.34; Si11 8.57 8.20 15.59; Si19 7.86 1.95 13.70; Bi23 7.30 6.03 14.59; Si38 5.61 5.78 12.44; Si39 9.60 5.62 12.44", "saddle 2": "Si7 7.91 4.66 13.83; Si8 10.42 3.96 14.84; Si11 8.55 8.00 15.08; Si19 7.73 2.22 13.63; Bi23 6.76 6.23 15.63; Si38 5.84 5.64 12.59; Si39 9.62 5.63 12.43", "the path's end": "Si7 7.79 5.87 13.79; Si8 10.83 3.84 15.01; Si11 8.27 7.71 15.22; Si19 7.79 1.82 13.79; Bi23 8.15 3.84 15.54; Si38 5.77 5.78 12.55; Si39 9.58 5.74 12.29"}, "run_times": ["r²SCAN+rVV10 relaxation in our DFT code, with the learned potential PET-MAD choosing the steps, 6 runs (144 atoms): 256 to 1,634 s each on 16 vCPUs (AMD EPYC, Intel Xeon).", "r²SCAN+rVV10 single point in our DFT code, with a search for lower electronic states, 12 runs (144 atoms): 128 to 658 s each on 16 vCPUs (AMD EPYC, Intel Xeon, Intel Xeon 6975P-C).", "search for the step's paths with the learned potential PET-MAD and D3(BJ), 2 runs (144 atoms): 3,412 to 10,222 s each on 16 vCPUs (AMD EPYC, Intel Xeon).", "r²SCAN+rVV10 search for saddles and their ends in our DFT code, with the learned potential PET-MAD choosing the steps, 2 runs (144 atoms): 26,353 to 54,648 s each on 16 vCPUs (AMD EPYC, Intel Xeon).", "search for the lowest product with the learned potential PET-MAD and D3(BJ) (144 atoms): 96 s on 16 vCPUs (AMD EPYC).", "rev-vdW-DF2 single point in our DFT code, with a search for lower electronic states, 2 runs (144 atoms): 77 to 724 s each on 16 vCPUs (AMD EPYC, Intel Xeon).", "RPBE single point in our DFT code, with a search for lower electronic states, 2 runs (144 atoms): 119 to 294 s each on 16 vCPUs (Intel Xeon 6975P-C, Intel Xeon Platinum 8488C).", "HSE06-D3(BJ) single point in our DFT code, with a search for lower electronic states, 2 runs (144 atoms): 26 to 27 s each on one H100.", "r²SCAN+rVV10 force constants by finite differences in our DFT code, 6 runs (144 atoms): 1,111 to 2,673 s each on 16 vCPUs (AMD EPYC, Intel Xeon, Intel Xeon 6975P-C).", "rev-vdW-DF2 single points on 4 structures in our DFT code, with a search for lower electronic states (144 atoms): 594 s on 16 vCPUs (AMD EPYC).", "RPBE single points on 4 structures in our DFT code, with a search for lower electronic states (144 atoms): 833 s on 16 vCPUs (AMD EPYC 9755).", "HSE06-D3(BJ) single points on 4 structures in our DFT code, with a search for lower electronic states (144 atoms): 88 s on one H100."]}